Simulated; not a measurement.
{"formula": "PuMoO6", "space_group": "P2_1/c", "property": "altermagnetism and spin splitting", "method": {"name": "r²SCAN+U (U = 1 eV on Pu and 2.7 eV on Mo)", "program": "dft", "known_error": "Its classing of a given order agreed with a second analysis for all 137 antiferromagnets in our tests, so it is as sure as the calculated order and structure."}, "notes": ["These values belong to the calculated collinear order, which may well not be the real one, and another order would have others.", "The values leave out spin–orbit coupling.", "The remaining notes are on the crystal's structure and ground state.", "The moments on plutonium are the spins alone, without the orbital moment, which opposes the spin and is usually as large or larger. The real moments on plutonium, and their order, may be quite different, or they may vanish.", "r²SCAN+U can choose the wrong magnetic order, or give one to a crystal that really has none."], "caution": "The crystal's structure or ground state is in some doubt; see the notes after the results.", "values": {"is_altermagnet": false, "largest_spin_moment_within_a_sphere_μB": 1.63, "best_other_order_less_best_altermagnet_meV_per_magnetic_atom": -0.8}, "structure": {"cell": {"a": 7.222, "b": 5.649, "c": 13.733, "beta": 103.91}, "sites": [["Pu", "4e", 0.1682, 0.1957, 0.3521], ["Mo", "4e", 0.2879, 0.5775, 0.6075], ["O", "4e", 0.0894, 0.4614, 0.2884], ["O", "4e", 0.1329, 0.6824, 0.1116], ["O", "4e", 0.2002, 0.0986, 1], ["O", "4e", 0.2404, 0.5705, 0.9121], ["O", "4e", 0.2923, 0.0921, 0.2155], ["O", "4e", 0.4798, 0.1762, 0.8909]], "relaxed_in": "r²SCAN+U (U = 1 eV on Pu and 2.7 eV on Mo)", "starting_structure": "a guess, made by putting other elements into another crystal's structure, and relaxing or resizing it with learned potentials"}, "ground_state": {"method": "r²SCAN+U", "program": "dft", "energy_above_hull_meV_per_atom": 16, "magnetic_order": "antiferromagnetic", "kind_of_order_is_decided_in_this_method": false}, "notes_on_the_results": {"notes": ["In the calculated order, spins are parallel out to 4.30 Å, and opposed in 1/3 of the Pu–Pu pairs at 5.65 Å and in all at 5.92 Å. The real crystal's pattern can be another.", "It isn't an altermagnet, since an inversion takes one spin's atoms to the other's, which makes the two spins' bands the same at every k-point. Of the orders that were searched, the best altermagnet lies 0.8 meV per Pu higher. That compares the best order of each sort on the structure and k-points of the search's rougher runs, and so leaves out what each gains by relaxing.", "The remaining notes are on the crystal's structure and ground state.", "The magnetic order is undecided, since the lowest states are too close to rank with confidence.", "The gap depends on the order: in r²SCAN+U and on the same k-points, another state, with a net moment of 2.0 μB per formula unit, has a gap that is 0.11 eV narrower."]}}